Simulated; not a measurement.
{"formula": "GdFeO3", "space_group": "Pnma", "property": "relaxed structure and ground state", "method": {"name": "revPBE", "program": "dft", "in_general": "The crystal is relaxed with density functional theory in a plane-wave PAW code, using revPBE, a GGA functional, with spin. DFT starts from a learned potential's guess (PET-MAD or PET-OMat) where that lies near the starting structure, and from the starting structure too where the guess goes far. A few collinear magnetic orders are tried wherever a moment survives, and the relaxation keeps the starting symmetry unless such an order lowers it. All this is at 0 K, for perfectly ordered crystals, without zero-point energy, spin–orbit coupling, a Hubbard U or long-range dispersion forces."}, "structure": {"cell": {"a": 5.709, "b": 7.765, "c": 5.391}, "sites": [["Gd", "4c", 0.0676, 0.25, 0.4816], ["Fe", "4a", 0, 0, 0], ["O", "4c", 0.4634, 0.25, 0.6072], ["O", "8d", 0.1963, 0.5555, 0.697]], "relaxed_in": "revPBE", "starting_structure": "a measured one from the Crystallography Open Database", "before_relaxation": {"space_group": "Pnma", "cell": {"a": 5.609, "b": 7.669, "c": 5.349}, "sites": [["Gd", "4c", 0.0629, 0.25, 0.4846], ["Fe", "4a", 0, 0, 0], ["O", "4c", 0.4569, 0.25, 0.6116], ["O", "8d", 0.1979, 0.5521, 0.696]]}}, "values": {"volume_Å3_per_atom": 11.95, "density_g_per_cm3": 7.26, "formation_energy_eV_per_atom": -2.236, "band_gap_eV": 0.74, "least_direct_gap_eV": 0.74, "magnetic_order": "antiferromagnetic", "net_spin_moment_μB_per_formula_unit": 0.0, "largest_atomic_spin_moment_μB": 6.8}, "measured": ["Measured at an unlisted temperature: a = 5.609 Å, b = 7.669 Å and c = 5.349 Å (Blasco et al., Journal of Solid State Chemistry 179, 898, 2006; COD 1528359). The relaxed volume is 3.9% larger. In the measured cell, the relaxed fractional coordinates put every atom within 0.05 Å of its measured place."], "notes_on_the_results": {"notes": ["Relaxed GdFeO₃: space group Pnma, 20 atoms in the primitive cell, 11.95 Å³ per atom, 7.26 g/cm³", "Neighbours: Gd has 8 O at 2.30 to 2.74 Å [1 more O at 3.23 Å]. Fe has 6 O (2 at 2.03, 2 at 2.04 and 2 at 2.08 Å) [FeO₆ octahedron]. O1 has 2 Fe at 2.04 Å (145° apart) and 2 Gd at 2.30 and 2.36 Å. O2 has 2 Fe at 2.03 and 2.08 Å (146° apart) and 3 Gd (1 at 2.34, 1 at 2.54 and 1 at 2.74 Å). The shortest Gd–Fe distance is 3.14 Å, Gd–Gd 3.79 Å and Fe–Fe 3.88 Å.", "Formation energy: −2.236 eV per atom, from ferromagnetic hcp Gd (space group P6_3/mmc), ferromagnetic bcc Fe (space group Im-3m) and O₂ molecules.", "Magnetism: undecided, since the lowest states are too close to rank with confidence. One has a net moment of 3.5 μB per formula unit, and the results here are for another, which is antiferromagnetic, with no net moment. Fe spins are opposed in all of the Fe–Fe pairs at 3.88 Å and in all at 3.93 Å. Gd spins are opposed in all of the Gd–Gd pairs at 3.79 Å and in all at 3.96 Å. The spins form (011) layers 1.0 to 1.2 Å apart, two up and two down. The pairs of Fe spins that O bridges at over 140° are Fe–O–Fe at 3.88 Å (145°) and 3.93 Å (146°), all opposed. The moments within atomic spheres, whose radii are about 0.4 of each atom's shortest bond and so grow with it, are Gd ±6.80, Fe ±3.60 μB.", "This is the lowest state found from 50 collinear starts. On one structure close to the final one, rougher runs with fewer k-points give the states these energies in meV per Gd or Fe atom, by the share of pairs that are opposed: this order (all of Fe–Fe at 3.88 Å, all at 3.93 Å, all of Gd–Gd at 3.79 Å and half of Fe–Gd at 3.14 Å), −139; all of Fe–Fe at 3.88 Å, all at 3.93 Å, none of Gd–Gd at 3.79 Å and half of Fe–Gd at 3.14 Å, −139; none of Fe–Fe at 3.88 Å, all at 3.93 Å, all of Gd–Gd at 3.79 Å and all of Fe–Gd at 3.14 Å, −95; Fe opposed to Gd (none of Fe–Fe at 3.88 Å, none at 3.93 Å, none of Gd–Gd at 3.79 Å and all of Fe–Gd at 3.14 Å), −11.9; parallel, 0. With each relaxed and with the full k-points, this state lies 116 meV per Gd or Fe atom below parallel spins. The list leaves out further states, from −92 up. In the list, the states at −11.9 and 0 are metals.", "Band gap (revPBE): 0.74 eV, direct, at the zone-boundary point k = (0, 0.5, 0.5). Here k is in the reciprocal axes of the conventional cell."]}, "run_times": {"this_calculation": ["revPBE single point, 34 runs (20 atoms, spin-polarised): from 23 s (36 k-points) to 2.0 min (72 k-points, light settings) on 4 vCPUs, summing to 30 min.", "revPBE single point, 22 runs (spin-polarised): from 12 s to 2.4 min (both of those: 20 atoms, 72 k-points, light settings) on 16 vCPUs, summing to 13 min.", "revPBE relaxation, 4 runs (20 atoms, spin-polarised): from 2.0 min (180 k-points, 11 steps) to 4.1 min (72 k-points, 10 steps) on 16 vCPUs (AMD EPYC), summing to 12 min.", "revPBE single point, with its SCF unconverged (20 atoms, 72 k-points, spin-polarised, light settings): 4.5 min on 4 vCPUs (AMD EPYC).", "revPBE single point with band energies, 2 runs (20 atoms, 168 k-points, spin-polarised): 47 s (bands at 33 k-points) and 77 s (bands at 165 k-points) on 16 vCPUs (AMD EPYC).", "Together these used 9.3 vCPU-hours."]}}